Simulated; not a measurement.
{"formula": "ZrPN3", "space_group": "C2/c", "property": "Seebeck coefficient against doping and temperature", "of": {"carriers": "electrons"}, "method": {"name": "Boltzmann equation at a constant relaxation time, on HSE06's bands with spin–orbit coupling, as our own script fitted them to its levels and r²SCAN's", "program": "The DFT code and BoltzTraP2 26.3.1", "known_error": "In our only tests with gaps over 1 eV in r²SCAN, on three oxides and TiCoSb, whose gaps reach 2.2 eV, it fell short of all 14 measured coefficients, typically by a third."}, "notes": ["BoltzTraP2 interpolated the bands from 397 k-points that symmetry leaves distinct, and misses further points near the edges by about 1 meV.", "Each mass is that of one parabolic band with as many electrons and the same conductivity or Seebeck coefficient.", "The values without an axis are for grains of all orientations side by side. In so low a symmetry the axes are the conductivity's principal ones, which are found anew at each doping and temperature.", "While one sign of carrier conducts, the coefficient depends on how the relaxation time changes with energy, and not on its length. The second set of values has scattering in proportion to the density of states, which in doped crystals missed measurements by more, nearly always falling short, and sometimes had the wrong sign.", "The highest power factor is sought among the dopings of 10¹⁷ to 10²¹ per cm³ that give the coefficient the carriers' own sign, and leave the Fermi level within 0.5 eV of the gap.", "Doping only moves the Fermi level in the static crystal's bands, which is crude at 10²¹ per cm³. Phonon drag and polarons are left out, and whether the crystal can be so doped or so heated isn't calculated.", "The remaining notes are on the crystal's structure and ground state.", "The gap in r²SCAN is typically 20 to 30% too narrow, by our tests."], "structure": {"cell": {"a": 9.821, "b": 8.862, "c": 5.261, "beta": 105.36}, "sites": [["Zr", "4e", 0, 0.1034, 0.25], ["Zr", "4e", 0, 0.6739, 0.25], ["P", "8f", 0.2097, 0.4079, 0.2533], ["N", "8f", 0.1211, 0.1043, 0.6561], ["N", "8f", 0.1285, 0.2578, 0.1343], ["N", "8f", 0.1435, 0.4698, 0.5002]], "relaxed_in": "r²SCAN", "starting_structure": "a calculated one from the Alexandria database"}, "values": {"net_doping_per_cm3": [1e+18, 1e+19, 1e+20, 1e+21], "seebeck_coefficient_microvolt_per_K": {"300 K": [-581, -385, -202, -49], "600 K": [-668, -470, -274, -89], "900 K": [-706, -508, -310, -117]}, "seebeck_coefficient_with_scattering_by_density_of_states_microvolt_per_K": {"300 K": [-498, -304, -137, -41], "600 K": [-617, -420, -232, -75], "900 K": [-671, -473, -278, -97]}, "seebeck_coefficient_by_axis_microvolt_per_K": {"best conducting": {"300 K": [-582, -385, -202, -43], "600 K": [-664, -466, -270, -82], "900 K": [-700, -502, -304, -110]}, "second": {"300 K": [-579, -382, -199, -56], "600 K": [-670, -472, -277, -97], "900 K": [-711, -513, -315, -122]}, "third": {"300 K": [-583, -387, -207, -57], "600 K": [-676, -478, -282, -97], "900 K": [-716, -517, -320, -127]}}, "conductivity_over_relaxation_time_1e18_per_ohm_m_s": {"300 K": [0.032, 0.32, 3.1, 26], "600 K": [0.029, 0.29, 2.8, 24], "900 K": [0.026, 0.26, 2.5, 22]}, "conductivity_over_relaxation_time_by_axis_1e18_per_ohm_m_s": {"best conducting": {"300 K": [0.052, 0.52, 5.0, 41], "600 K": [0.046, 0.46, 4.5, 37], "900 K": [0.04, 0.4, 4.0, 34]}, "second": {"300 K": [0.029, 0.29, 2.8, 24], "600 K": [0.026, 0.26, 2.6, 23], "900 K": [0.024, 0.24, 2.4, 22]}, "third": {"300 K": [0.015, 0.15, 1.4, 13], "600 K": [0.014, 0.14, 1.4, 13], "900 K": [0.013, 0.13, 1.3, 12]}}, "fermi_level_above_the_conduction_band_bottom_eV": {"300 K": [-0.1, -0.04, 0.03, 0.17], "600 K": [-0.27, -0.15, -0.03, 0.16], "900 K": [-0.46, -0.28, -0.1, 0.14]}, "conductivity_mass_in_electron_masses": {"300 K": [0.88, 0.88, 0.91, 1.1], "600 K": [0.99, 0.99, 1.0, 1.2], "900 K": [1.1, 1.1, 1.1, 1.3]}, "seebeck_mass_in_electron_masses": {"300 K": [2.0, 2.0, 2.1, 1.7], "600 K": [1.9, 1.9, 1.9, 1.6], "900 K": [1.7, 1.7, 1.7, 1.4]}, "highest_power_factor_over_relaxation_time_1e10_W_per_m_K2_s": {"300 K": 14, "600 K": 28, "900 K": 36}, "doping_at_that_power_factor_per_cm3": {"300 K": 2e+20, "600 K": 4e+20, "900 K": 5e+20}, "seebeck_coefficient_at_that_power_factor_microvolt_per_K": {"300 K": -141, "600 K": -170, "900 K": -180}, "gap_of_these_bands_eV": 3.18}, "ground_state": {"method": "r²SCAN", "program": "dft", "energy_above_hull_meV_per_atom": 0, "magnetic_order": "none"}, "notes_on_the_results": {"notes": ["The bands are r²SCAN's, corrected by a fit to HSE06's own levels at 38 k-points. Near the edges the fit misses a point that is left out of it by about 6 meV, on average.", "The bands have a gap of 3.18 eV, against a gap of 2.40 eV in r²SCAN with spin–orbit coupling.", "Within 0.3 eV of their bottom, the conduction bands have minima at a point near k = (0.15, 0.02, −0.42) (2 valleys). Here k is in the reciprocal axes of the conventional cell. Valleys with a barrier of under 15 meV between them count as one."]}, "run_times": {"this_property": ["r²SCAN+SOC single point with band energies, 7 runs (20 atoms, 48 k-points): from 8 s (bands at 8 k-points) to 36 s (bands at 106 k-points) on 16 vCPUs (AMD EPYC), summing to 2.6 min.", "Gaussian-process model of a hybrid's correction to the bands, 3 runs: 2 to 3 s each on 4 vCPUs (AMD EPYC), summing to 7 s.", "HSE06+SOC single point with band energies, 2 runs (20 atoms, 18 k-points, light settings): 92 s (bands at 12 k-points) and 3.1 min (bands at 18 k-points) on 16 vCPUs.", "BoltzTraP2, band interpolation and Boltzmann transport (20 atoms, 11 bands, 397 irreducible k-points): 8 s on 4 vCPUs (AMD EPYC).", "BoltzTraP2, band interpolation and search for valleys (20 atoms, 11 bands, 397 irreducible k-points): 6 s on 4 vCPUs (AMD EPYC).", "Together these used 2.0 vCPU-hours."]}}